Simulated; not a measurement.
{"formula": "Na2PbNpS4", "space_group": "P2/m", "property": "magnetic ordering temperature, exchange couplings and magnons", "method": {"name": "r²SCAN fit to collinear orders' energies, with a classical Monte Carlo", "program": "The DFT code and UppASD 6.0.2", "known_error": "Our tests had too few crystals with such spins to give its error."}, "notes": ["These values belong to the calculated collinear order, which may well not be the real one, and another order would have others.", "The couplings are from the energies of collinear orders, with the relaxed crystal held. 20 runs were made, in cells of up to 32 atoms. The k-meshes have 24 to 60 points.", "The Curie–Weiss temperature is much rougher than an ordering temperature, and can have the wrong sign where couplings compete.", "With the same couplings, quantum spins S would have mean-field and Curie–Weiss temperatures (S + 1)/S times as large as these classical ones.", "The remaining notes are on the crystal's structure and ground state.", "A partly filled 5f shell has several states in r²SCAN, and a calculation can end in one that is up to 0.1 eV per atom above the lowest, with another gap and another ranking of the magnetic orders.", "The ground state's moments on neptunium are the spins alone, without the orbital moments that spin–orbit coupling brings. The real moments on neptunium, and their order, may be quite different, or they may vanish.", "r²SCAN puts the filled 5f levels of neptunium too high and the empty ones too low, so the real gap may be much wider than r²SCAN's.", "r²SCAN can choose the wrong magnetic order, or give one to a crystal that really has none."], "caution": "The crystal's structure or ground state is in some doubt; see the notes after the results.", "values": {"neel_temperature_K": null}, "structure": {"cell": {"a": 6.979, "b": 4.083, "c": 7.219, "beta": 109.43}, "sites": [["Na", "1a", 0, 0, 0], ["Na", "1f", 0, 0.5, 0.5], ["Pb", "1e", 0.5, 0.5, 0], ["Np", "1g", 0.5, 0, 0.5], ["S", "2m", 0.2662, 0, 0.7258], ["S", "2n", 0.2698, 0.5, 0.2739]], "relaxed_in": "r²SCAN", "starting_structure": "a calculated one from the Alexandria database"}, "ground_state": {"method": "r²SCAN", "program": "dft", "energy_above_hull_meV_per_atom": 20, "magnetic_order": "antiferromagnetic", "kind_of_order_is_decided_in_this_method": false}, "notes_on_the_results": {"notes": ["Because of the f moments of Np, none of the figures below is given as a value.", "They are fitted to E = −Σ J e·e over pairs of unit vectors, so a positive J favours parallel spins. There are 7 couplings, out to 8.3 Å, which take in those of longer bonds. Of the couplings, 2 are too small to tell from none, and taken as none. The fit misses the energies by 0.04 meV per spin, where those energies span 7.4 meV per spin. The spins are Np 3.0 μB, by the orders' net moments. Spin–orbit coupling is left out, and the functional describes the f moments of Np badly, so what follows may be far from the truth.", "The chief couplings in meV, each with the first atom's number of such neighbours and how their spins lie: Np–Np +3.37 (2 at 4.08 Å, parallel), −0.17 (2 at 7.22 Å, opposed), −0.06 (4 at 8.09 Å, opposed), −0.16 (2 at 8.17 Å, parallel), −0.09 (4 at 8.29 Å, opposed).", "All of one atom's couplings add up to: Np +7.36 meV. In such a sum each counts as positive where it favours this order. In the model, parallel spins lie 0.93 meV per spin above this order, with the structure held.", "In the model this order is stable against every small turn, so no spiral, canting or other order lies lower.", "In a classical Monte Carlo (UppASD) it orders at 12 K, against 28 K in mean field. The Curie–Weiss temperature is +21 K for these classical spins.", "Magnons, by UppASD's linear spin-wave theory without anisotropy: their band is 9.6 meV wide, and long waves travel at 0.99 km/s in the fastest direction and 0.30 in the slowest.", "The remaining notes are on the crystal's structure and ground state.", "The magnetic order is undecided, since the lowest states are too close to rank with confidence.", "The gap depends on the order: in r²SCAN and on the same k-points, another state, with a net moment of 3.0 μB per formula unit, has a gap that is 0.13 eV narrower."]}, "run_times": {"this_property": ["r²SCAN single point, 20 runs (spin-polarised): from 14 s (16 atoms, 48 k-points) to 2.2 min (16 atoms, 60 k-points) on 16 vCPUs, summing to 20 min.", "UppASD, classical Heisenberg Monte Carlo temperature scan with the model's ground state and spin waves (2 spins and 14 couplings per cell, supercells of some thousands of spins): 19 s on 16 vCPUs (Intel Xeon).", "Together these used 5.4 vCPU-hours."]}}